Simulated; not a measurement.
{"step": "CH3NH* → CH3N* + H*", "face": "ZrSi₂(021)", "about": "Part of a network of reactions for the thermal atomic layer deposition of ZrSi2 on itself. The slab was cut from the crystal at rev-vdW-DF2's lattice (a = 3.698, b = 14.789, c = 3.674 Å), and is 8.9 Å thick, with its lowest 56% of atoms held and Si outermost. In rev-vdW-DF2 it had the lowest surface energy, by only 2.8%, of 36 endings of 9 low-index faces that aren't polar, each in its smallest cell, at chemical potentials midway between those of the film's equilibria with its two neighbouring solids. In rev-vdW-DF2's tests of this slab with Cl, CO and an adatom, a finer k-mesh than the energies' moved an energy of adsorption by up to 0.02 eV (1.3%), a wider cell (where the site was the same) by 0.03 eV (2.3%), and more held layers by 0.10 eV (7.1%), where the percentages are of those energies' mean size. By rev-vdW-DF2's static energies this ending would take up more Si even at the film's Si-poor limit, so a lone fragment here binds to a face that would probably be partly covered.", "method": "Plane-wave PAW DFT in our DFT code. rev-vdW-DF2 made the structures and vibrations, from starts that learned potentials proposed, and r²SCAN+rVV10, optB88-vdW and RPBE are single points on those structures. optB88-vdW is close kin to rev-vdW-DF2, so their agreement shows little, and RPBE has no dispersion, so it binds large fragments too weakly. A star marks what is adsorbed. Each fragment is alone in its cell on a clean face, where a film that grows is crowded and rough. Energies are electronic, with no zero-point energy unless they say so. The slab is Zr18Si36, with its lowest 30 atoms held, in a cell of 0.92 nm² by 25 Å, with a dipole correction. Its k-mesh is 2×2 shifted for structures and 3×3 for energies, which are extrapolated from a Gaussian smearing of 0.2 eV. Each energy had a search for lower electronic states. rev-vdW-DF2's also tested for a magnet, and the other methods have spin only where it found one. Wavenumbers are with the slab held still, so by the reduced mass the stretch of a bond to one of its atoms is too low, by up to about half where that atom is much the lighter. Reactants and products are each at their lowest found, and apart, from runs that aren't among those timed here. Atoms count as bonded within 1.22 times the sum of their covalent radii plus 0.1 Å, and hollows of different stacking aren't told apart.", "search": "The learned potential PET-MAD began 18 scans and 40 guesses with the bonds half made, and refined the lowest, which it also tried at 24 other places. Another learned potential climbed from 32 copies of the lowest tops. DFT tried 2 of the lowest paths, and a lower one may exist. Moves between sites and conformers are taken to be faster than the step. One calculator jumped between all these structures, which is the likely cause of any warning on its trajectory's energy.", "known_errors": ["Against 15 barriers of small molecules on Ru, Rh, Ir and NiAl, derived from measurements (three are those of functionals that match molecular beams, one of them RPBE), the mean absolute error was 0.41 eV (46% of the mean size) in rev-vdW-DF2, 0.50 (55%) in r²SCAN+rVV10, 0.35 (39%) in optB88-vdW and 0.16 (18%) in RPBE. On average rev-vdW-DF2 put the 7 from the gas 0.56 eV (77%) too low, the 5 splittings on the surface 0.29 eV (31%) too low and the 3 recombinations 0.28 eV (22%) too high. In rev-vdW-DF2, 29 differences between them of over 0.2 eV (0.87 on average) were 58% off, and 86% had the right sign. So rev-vdW-DF2 missed our pass mark (0.2 eV and 25%, with differences under 50% off and 85% right in sign). RPBE met it. Trends between faces are barely tested. No measured case had a halogen, a precursor or a large ligand, or was on Mo or a silicide.", "A random 162 steps were searched again on PET-MAD alone, about three times as hard and from another seed. In rev-vdW-DF2 its top was over 0.1 eV lower (about 14% of a typical barrier) in 24, and that much higher in 11. Only 10 of the lower ones were converged saddles that lead to the products, and those were at most 0.5 eV lower.", "As a test of the program alone, VASP made r²SCAN+rVV10 single points on the same structures for 1099 steps of smaller fragments without spin. Its barriers differed from our DFT code's by a mean 0.004 eV (0.6% of their mean size), and by at most 0.03."], "outcome": "The top is a saddle that was converged on DFT's forces, with a negative curvature along its mode. DFT relaxations from its two sides gave the structures before and after it. Those could stop at 0.05 eV/Å, so either may be a shelf and no true minimum.", "top_above_the_reactants_eV": {"rev-vdW-DF2": 1.23, "r²SCAN+rVV10": 1.39, "optB88-vdW": 1.26, "RPBE": 1.38, "range": "0.16 eV, 12% of their mean size (0.16 eV without RPBE)"}, "reaction_energy_eV": {"rev-vdW-DF2": -0.11, "r²SCAN+rVV10": -0.05, "optB88-vdW": -0.15, "RPBE": 0.05, "range": "0.20 eV, of values near zero (0.10 eV without RPBE)", "signs": "differ, but only by RPBE's"}, "rates": {"about": "By transition-state theory, at kT/h over the highest in free energy of the top and the two sides, with no tunnelling, diffusion or count of equivalent paths. Where two fragments meet, a constant is per site, and is to be multiplied by both coverages. The adsorbate's atoms vibrate harmonically on a rigid slab, with imaginary modes and those under 50 cm⁻¹ raised to that, which understates the entropy of what is loosely bound.", "°C": [200, 300, 400], "forward": {"rev-vdW-DF2_zero_point_change_to_the_top_eV": -0.19, "rev-vdW-DF2_prefactor_over_the_top_at_300_°C_per_s": "7.4e+12", "log10_rate_constant_per_s": {"rev-vdW-DF2": [1.7, 3.7, 5.1], "r²SCAN+rVV10": [0.0, 2.3, 3.9], "optB88-vdW": [1.4, 3.5, 4.9], "RPBE": [0.1, 2.4, 4.0], "range": [1.7, 1.4, 1.2], "range_without_RPBE": [1.7, 1.4, 1.2]}}, "backward": {"rev-vdW-DF2_zero_point_change_to_the_top_eV": -0.04, "rev-vdW-DF2_prefactor_over_the_top_at_300_°C_per_s": "8.2e+12", "log10_rate_constant_per_s": {"rev-vdW-DF2": [-1.0, 1.5, 3.2], "r²SCAN+rVV10": [-2.0, 0.6, 2.5], "optB88-vdW": [-1.7, 0.9, 2.7], "RPBE": [-0.8, 1.6, 3.3], "range": [1.2, 1.0, 0.8], "range_without_RPBE": [1.0, 0.9, 0.7]}}}, "in_rev-vdW-DF2": {"apart": {"CH3NH*": "N to 1 Si and 1 Zr", "CH3N*": "N to 1 Si and 2 Zr", "H*": "H to 1 Si and 1 Zr"}, "along_the_path": {"before": {"eV_against_the_top_on_the_structures_mesh": -0.46, "parting_N5–H6_Å": 1.04, "bonded": "N to 1 Si and 1 Zr"}, "top": {"eV_against_the_top_on_the_structures_mesh": 0.0, "parting_N5–H6_Å": 1.39, "bonded": "N to 1 Si and 2 Zr; H to 1 Zr"}, "after": {"eV_against_the_top_on_the_structures_mesh": -1.28, "parting_N5–H6_Å": 2.76, "bonded": "N to 1 Si and 2 Zr; H to 1 Si and 1 Zr"}}, "at_the_top": {"bonds_to_the_slab_Å": {"N5–Si(s)": [1.84], "N5–Zr(s)": [2.37, 2.45], "H6–Zr(s)": [2.01]}, "own_bonds_Å": {"C1–H2": 1.1, "C1–H3": 1.1, "C1–H4": 1.1, "C1–N5": 1.49}, "bader_charge_e": -1.11, "bader_charges_e": {"C1": 0.29, "H2": 0.03, "H3": 0.02, "H4": 0.01, "N5": -1.5, "H6": 0.04}, "work_function_eV": {"clean": 4.95, "with_it": 4.42}, "d_band_centre_of_the_bonded_atoms_when_clean_eV": 1.31, "largest_move_of_a_slab_atom_Å": 0.17, "wavenumbers_cm-1": "1319i 121 176 184 303 344 488 775 984 1095 1103 1393 1432 1439 1541 2919 2989 3003", "structure_Å": "C1 0.00 0.00 1.96; H2 0.98 -0.48 2.13; H3 0.05 1.04 2.32; H4 -0.77 -0.54 2.54; N5 -0.31 -0.02 0.50; H6 0.18 -1.31 0.31; Zr(s) 0.87 1.35 -1.03; Zr(s) -1.19 -1.63 -1.12; Si(s) -1.81 0.92 0.04"}}, "run_times": ["a search for a fragment's poses with the learned potential PET-MAD (60 atoms): 140 s on 16 vCPUs (Intel Xeon).", "a search for a step's saddles with the learned potential PET-MAD (60 atoms): 245 s on 16 vCPUs (AMD EPYC).", "rev-vdW-DF2 search for a saddle and its ends in our DFT code, with the learned potential PET-MAD choosing the steps (60 atoms): 342 s on 16 vCPUs (Intel Xeon).", "rev-vdW-DF2 relaxation of a slab in our DFT code (54 atoms): 18 s on 16 vCPUs (AMD EPYC).", "rev-vdW-DF2 single point on a slab in our DFT code, with a search for lower electronic states, 3 runs (54 to 60 atoms): 11 to 160 s each on 16 vCPUs (AMD EPYC, Intel Xeon).", "r²SCAN+rVV10 single point on a slab in our DFT code, with a search for lower electronic states, 2 runs (54 to 60 atoms): 105 to 128 s each on 16 vCPUs (Intel Xeon).", "optB88-vdW single point on a slab in our DFT code, with a search for lower electronic states, 2 runs (54 to 60 atoms): 48 to 50 s each on 16 vCPUs (Intel Xeon).", "RPBE single point on a slab in our DFT code, with a search for lower electronic states, 2 runs (54 to 60 atoms): 16 to 28 s each on 16 vCPUs (AMD EPYC, Intel Xeon).", "searches for saddles and their ends with a learned potential, and not DFT (60 atoms): 23 s on one shared H100.", "rev-vdW-DF2 force constants of an adsorbate by finite differences in our DFT code (60 atoms): 541 s on 16 vCPUs (Intel Xeon)."]}